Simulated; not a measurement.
{"formula": "GaNbS2", "space_group": "P-6m2", "property": "electric field gradients and quadrupole couplings", "method": {"name": "r²SCAN", "program": "dft", "known_error": "In our tests on 74 crystals, 83 quadrupole couplings of various elements lay typically 10% from the measured ones, and within 25% four times in five, though small ones can be far off."}, "notes": ["The gradients are for atoms at rest. Vzz is the tensor's principal value of largest size. A coupling is the size of eQVzz/h, for the isotope's tabulated quadrupole moment Q (Stone, IAEA, INDC(NDS)-0833, 2021)."], "caution": "Some of these results are doubtful; see the notes after them.", "structure": {"cell": {"a": 3.291, "c": 8.383}, "sites": [["Ga", "1a", 0, 0, 0], ["Nb", "1d", "1/3", "2/3", 0.5], ["S", "2g", 0, 0, 0.3128]], "relaxed_in": "r²SCAN", "starting_structure": "a guess, made by putting other elements into a known structure and scaling its cell"}, "values": {"sites": {"Ga": {"Vzz_1e21_V_per_m2": -1.85, "asymmetry": 0.0, "Vzz_axis": "along c (towards a neighbouring S)", "isotope": "69Ga", "quadrupole_coupling_size_MHz": 7.66, "highest_NQR_line_MHz": 3.83}, "Nb": {"Vzz_1e21_V_per_m2": -4.64, "asymmetry": 0.0, "isotope": "93Nb", "quadrupole_coupling_size_MHz": 35.9, "highest_NQR_line_MHz": 5.98}, "S": {"Vzz_1e21_V_per_m2": 1.71, "asymmetry": 0.0, "isotope": "33S", "quadrupole_coupling_size_MHz": 2.86, "highest_NQR_line_MHz": 1.43}}}, "ground_state": {"method": "r²SCAN", "program": "dft", "energy_above_hull_meV_per_atom": 137, "magnetic_order": "none"}, "notes_on_the_results": {"notes": ["By Löwdin's projections, Ga's p orbital along the axis of Vzz holds 0.48 electrons, and the two across it 0.52 each on average. These counts move charge from anions to cations, so they compare only between sites with like neighbours, and to about 0.03 electron. In our tests an imbalance of under 0.2 electron followed the gradient poorly.", "At Nb and S, a coarser mesh of k-points may change the gradient by up to a quarter, or by 0.04 × 10²¹ V/m² where it is small."]}, "run_times": {"this_property": ["r²SCAN single point with electric field gradients (4 atoms, 16,184 k-points): 15 s on 16 vCPUs (AMD EPYC).", "r²SCAN single point with electric field gradients (4 atoms, 6,250 k-points): 27 s on 4 vCPUs (AMD EPYC).", "r²SCAN single point (4 atoms, 3,200 k-points): 19 s on 4 vCPUs (AMD EPYC).", "Together these used 7.1 vCPU-minutes."]}}